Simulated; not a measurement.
{"series": "elimination from an adsorbed fragment, as the site changes (reaction: AsH₂* + H* → AsH* + H₂(g); crystal: Si; face: (001)-2×1; cover of the other sites: H; site's atoms: Ge and Ge)", "what_changes": "the site", "about": "These values are gathered from the members' own records, and the series may have further members that aren't given here. A pair of members is compared in the methods that have both. The methods disagree on it if two put it in opposite orders, each by more than any stated margin, and it's otherwise too close to tell if one is within that margin. Signs are counted likewise. A percentage is null where the mean size is within the margin. Agreement between methods doesn't show that they're right.", "quantities": [{"quantity": "the reaction energy, in eV", "methods_and_checks": ["Plane-wave PAW DFT on slabs in the DFT code, with no zero-point terms. A learned potential proposed the structures, r²SCAN+rVV10 converged them, and any other method is a single point on those. This sort of step hasn't been checked against measurements. Where 17 of our saddles' energies from the gas were set against experiments, mostly for small molecules on silicon and metals, r²SCAN+rVV10 was off by 0.38 eV on average (70% of their mean size), and too low in 16. On the same structures the error was 0.30 eV (55%) in rev-vdW-DF2, 0.28 eV (51%) in RPBE. RPBE has no dispersion term, so can put a state that dispersion binds, as it does a large adsorbed molecule, far too high. The methods' agreement is therefore also counted without it."], "members": [{"member": "at neighbouring atoms of two dimers in one row (Ge–AsH₂ and Ge–H)", "r²SCAN+rVV10": 1.02, "HSE06-D3(BJ)": 1.08, "rev-vdW-DF2": 0.8, "RPBE": 0.75, "ωB97M-V": 1.2}, {"member": "at the two atoms of one dimer (Ge–AsH₂ and Ge–H)", "note": "Its own record lists a doubt.", "r²SCAN+rVV10": 0.85, "HSE06-D3(BJ)": 0.93, "rev-vdW-DF2": 0.73, "RPBE": 0.69}], "agreement": {"margin": 0.03, "all methods but RPBE": {"on_each_member's_sign": {"agree": 2, "disagree": 0}, "on_each_pair's_order": {"agree": 1, "disagree": 0}}, "all methods": {"on_each_member's_sign": {"agree": 2, "disagree": 0}, "on_each_pair's_order": {"agree": 1, "disagree": 0}}, "HSE06-D3(BJ) against r²SCAN+rVV10": {"on_each_member's_sign": {"agree": 2, "disagree": 0}, "on_each_pair's_order": {"agree": 1, "disagree": 0}, "mean_difference": 0.07, "mean_absolute_difference_as_percent_of_the_mean_size": 7.5, "mean_absolute_difference_in_changes_between_members_as_percent_of_their_mean_size": 11.8}, "rev-vdW-DF2 against r²SCAN+rVV10": {"on_each_member's_sign": {"agree": 2, "disagree": 0}, "on_each_pair's_order": {"agree": 1, "disagree": 0}, "mean_difference": -0.17, "mean_absolute_difference_as_percent_of_the_mean_size": 18.2, "mean_absolute_difference_in_changes_between_members_as_percent_of_their_mean_size": 58.8}, "RPBE against r²SCAN+rVV10": {"on_each_member's_sign": {"agree": 2, "disagree": 0}, "on_each_pair's_order": {"agree": 1, "disagree": 0}, "mean_difference": -0.215, "mean_absolute_difference_as_percent_of_the_mean_size": 23.0, "mean_absolute_difference_in_changes_between_members_as_percent_of_their_mean_size": 64.7}}}]}